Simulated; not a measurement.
{"material": "amorphous Ta₀.₇Ca₀.₃O₁.₄₉N₀.₃₇ on GaN", "family": "amorphous insulators on GaN and silicon carbide", "design": {"channel": "GaN", "host": "Ta", "guest": "Ca", "share": 0.3, "nitrogen": 0.2}, "what": "one cell of amorphous Ta₀.₇Ca₀.₃O₁.₄₉N₀.₃₇", "formula": "Ca11Ta25N13O54", "method": "Quenched from the melt with the learned potential PET-MAD, which also gave the vibrations, and relaxed with its cell in r²SCAN (our DFT code). The gap with vibrations is from one snapshot, so its difference from the gap at rest is noisy. A gap is at Γ. It passes over one filled level for every 20 anions, and up to as many empty ones that are spread over fewer than ten atoms. The optical permittivity is from r²SCAN in VASP.", "check_against_measurements": {"summary": "Barriers for holes were compared with 18 photoemission values from three groups, mostly of simple oxides on GaN. A change of insulator within one group's values was 0.63 eV off, against 1.03 eV for predicting no change, but among the metal oxides alone it was hardly better than predicting no change. Barriers for electrons failed the same check (1.6 eV off, no better than no change), and oxynitrides, the interface's own dipole and the other properties are unchecked.", "properties": {"barrier for holes": {"bar": "missed, with an error in a change of 0.63 eV, where 0.5 was allowed and predicting no change gives 1.03", "least_change_taken_as_resolved": "0.65 eV"}}, "failed": {"barrier for electrons": "an error in a change of 1.63 eV, against a bar of 0.50 and 1.60 for predicting no change"}}, "known_limit": "Against 12 measured cases on GaN and SiC, ten of this method's conduction edges were within about 0.8 eV, as often high as low. MgO's was about 3 eV too low, and that of an oxide of Al and Ti 1.5 eV too high. So a change in the barrier for electrons between insulators was no better than predicting none.", "caveats": ["By our own rule, a cell is partly crystallised if its cations' strongest Bragg peak is over half a perfect crystal's. Glassy ones have 0.15 to 0.4 of it, and some lie between.", "The hybrid's gaps of these glasses can miss those of real films by about 2 eV either way. Silica's is 9.9 eV against a measured 8.9 (Afanas'ev and Stesmans, 2000), and MgO's barriers on GaN are 2.3 eV for holes and 0.1 for electrons, against a measured 1.2 and 2.8 (Supardan and colleagues, 2019)."], "quench_ps": 14.4, "partly_crystallised": false, "density_g_cm3": 6.258, "optical_permittivity_zz": 3.946, "gap_ev": {"r2scan": 3.51, "hse06": 4.353, "dielectric_dependent_pbe0": 5.133, "dielectric_dependent_pbe0_with_vibrations": 4.656}, "cations": {"Ca": {"anions_around": 5.818, "median_bond_angstrom": 2.388}, "Ta": {"anions_around": 5.36, "median_bond_angstrom": 1.965}}, "largest_force_left_ev_angstrom": 0.045, "structure_from_learned_potential": {"lattice_angstrom": [[11.66, 0.0, 0.0], [0.0, 11.66, 0.0], [0.0, 0.0, 11.66]], "sites_fractional": [["Ca", 0.34, 0.0559, 0.3867], ["O", 0.373, 0.8737, 0.9983], ["Ta", 0.5004, 0.7784, 0.8944], ["Ta", 0.5573, 0.9154, 0.1416], ["Ta", 0.7565, 0.1752, 0.984], ["Ta", 0.3856, 0.5924, 0.432], ["O", 0.4558, 0.2135, 0.4484], ["N", 0.9165, 0.8273, 0.1055], ["N", 0.8243, 0.9916, 0.2866], ["O", 0.5773, 0.5045, 0.9365], ["O", 0.5986, 0.8781, 0.99], ["O", 0.8231, 0.4235, 0.4028], ["Ta", 0.7378, 0.6061, 0.89], ["O", 0.6617, 0.8409, 0.2473], ["Ca", 0.4678, 0.3209, 0.2794], ["O", 0.888, 0.455, 0.1982], ["N", 0.4224, 0.8872, 0.2351], ["Ta", 0.2307, 0.8347, 0.9199], ["O", 0.6116, 0.0307, 0.3935], ["Ta", 0.7603, 0.3709, 0.2593], ["Ca", 0.6675, 0.5652, 0.4307], ["Ca", 0.9841, 0.3147, 0.0971], ["O", 0.0992, 0.2849, 0.2567], ["O", 0.3287, 0.4185, 0.8963], ["O", 0.9728, 0.7742, 0.6473], ["O", 0.166, 0.6152, 0.6693], ["Ta", 0.5842, 0.152, 0.5068], ["O", 0.2407, 0.384, 0.6465], ["O", 0.8483, 0.287, 0.7064], ["O", 0.5386, 0.0771, 0.6379], ["O", 0.1696, 0.0368, 0.302], ["Ca", 0.3468, 0.5335, 0.7401], ["O", 0.1117, 0.7205, 0.8697], ["Ta", 0.127, 0.487, 0.5663], ["Ta", 0.0045, 0.0218, 0.3115], ["Ca", 0.3504, 0.8126, 0.655], ["O", 0.6823, 0.2369, 0.3536], ["O", 0.2556, 0.9177, 0.7871], ["O", 0.0588, 0.3356, 0.5453], ["Ca", 0.8842, 0.2637, 0.5113], ["Ca", 0.4018, 0.0648, 0.7918], ["O", 0.1202, 0.9282, 0.9901], ["Ta", 0.8431, 0.8253, 0.2514], ["O", 0.2394, 0.5169, 0.455], ["N", 0.7735, 0.4567, 0.8254], ["Ta", 0.6863, 0.3781, 0.7012], ["O", 0.43, 0.8988, 0.4913], ["O", 0.5387, 0.3616, 0.7709], ["O", 0.2184, 0.7322, 0.073], ["N", 0.6359, 0.4692, 0.2347], ["Ta", 0.2325, 0.2822, 0.8928], ["Ta", 0.7162, 0.1094, 0.2466], ["O", 0.6737, 0.499, 0.6095], ["O", 0.3331, 0.1914, 0.2389], ["N", 0.6264, 0.7019, 0.8222], ["O", 0.9855, 0.5045, 0.7093], ["O", 0.6756, 0.8467, 0.5253], ["Ta", 0.1824, 0.1742, 0.1901], ["O", 0.4759, 0.4687, 0.4108], ["O", 0.9822, 0.4717, 0.9655], ["O", 0.3571, 0.7084, 0.8423], ["Ta", 0.9639, 0.9729, 0.0347], ["Ta", 0.3521, 0.7514, 0.1624], ["N", 0.4834, 0.684, 0.0868], ["N", 0.0157, 0.08, 0.1487], ["O", 0.094, 0.3282, 0.8132], ["O", 0.802, 0.0325, 0.0469], ["O", 0.6825, 0.2625, 0.5759], ["O", 0.2459, 0.1725, 0.7678], ["Ta", 0.0182, 0.6667, 0.7473], ["O", 0.8849, 0.671, 0.8538], ["Ca", 0.8803, 0.8899, 0.5257], ["Ca", 0.0289, 0.6563, 0.0496], ["O", 0.3998, 0.2137, 0.9211], ["Ta", 0.937, 0.5623, 0.3265], ["N", 0.1766, 0.2322, 0.0316], ["Ta", 0.9358, 0.3928, 0.837], ["O", 0.8229, 0.0284, 0.6469], ["N", 0.89, 0.2449, 0.9223], ["O", 0.7248, 0.6111, 0.0534], ["Ta", 0.5618, 0.8566, 0.4154], ["O", 0.3246, 0.6596, 0.2906], ["O", 0.4885, 0.8898, 0.7784], ["Ta", 0.4876, 0.3502, 0.9367], ["O", 0.3959, 0.6409, 0.5835], ["O", 0.5266, 0.6981, 0.3969], ["O", 0.0468, 0.6187, 0.2346], ["N", 0.7893, 0.2359, 0.1575], ["O", 0.9627, 0.1049, 0.4364], ["O", 0.0108, 0.555, 0.4729], ["N", 0.5884, 0.0733, 0.1534], ["Ca", 0.6629, 0.9413, 0.7186], ["O", 0.2318, 0.1397, 0.5301], ["O", 0.9442, 0.0112, 0.8691], ["Ta", 0.8872, 0.1187, 0.7624], ["O", 0.6216, 0.2703, 0.9788], ["O", 0.7241, 0.1065, 0.8351], ["N", 0.8261, 0.6809, 0.3393], ["Ta", 0.5742, 0.5462, 0.0959], ["O", 0.9835, 0.8625, 0.3503], ["O", 0.0252, 0.145, 0.6774], ["Ta", 0.162, 0.2286, 0.6326], ["O", 0.465, 0.4116, 0.092]]}, "structure_after_r2scan": {"lattice_angstrom": [[11.715, -0.017, 0.156], [-0.017, 11.6, 0.12], [0.156, 0.12, 11.739]], "sites_fractional": [["Ca", 0.3452, 0.0582, 0.3809], ["O", 0.3632, 0.8691, 0.9957], ["Ta", 0.4989, 0.7806, 0.8984], ["Ta", 0.5626, 0.9175, 0.1466], ["Ta", 0.7518, 0.175, 0.9855], ["Ta", 0.3817, 0.6011, 0.4307], ["O", 0.4704, 0.2092, 0.4352], ["N", 0.9148, 0.8239, 0.1049], ["N", 0.8355, 0.9825, 0.2897], ["O", 0.5795, 0.5033, 0.9363], ["O", 0.5888, 0.8878, 0.9908], ["O", 0.8212, 0.4225, 0.4028], ["Ta", 0.7359, 0.6056, 0.8892], ["O", 0.6647, 0.841, 0.2548], ["Ca", 0.4538, 0.3309, 0.2778], ["O", 0.8878, 0.4535, 0.1993], ["N", 0.4194, 0.8925, 0.2211], ["Ta", 0.2264, 0.8311, 0.915], ["O", 0.6304, 0.0259, 0.3971], ["Ta", 0.76, 0.367, 0.2601], ["Ca", 0.6592, 0.557, 0.4301], ["Ca", 0.9803, 0.3148, 0.0931], ["O", 0.0887, 0.282, 0.2559], ["O", 0.3293, 0.4203, 0.893], ["O", 0.9731, 0.7796, 0.6467], ["O", 0.162, 0.6179, 0.6641], ["Ta", 0.5955, 0.1519, 0.5015], ["O", 0.2388, 0.387, 0.6434], ["O", 0.8488, 0.2859, 0.7041], ["O", 0.5445, 0.0777, 0.6335], ["O", 0.1743, 0.0335, 0.3007], ["Ca", 0.3344, 0.541, 0.7377], ["O", 0.1107, 0.7163, 0.8654], ["Ta", 0.1222, 0.4888, 0.5654], ["Ta", 0.0117, 0.0089, 0.3156], ["Ca", 0.3609, 0.8223, 0.6541], ["O", 0.7143, 0.2238, 0.3598], ["O", 0.2566, 0.9193, 0.7849], ["O", 0.0589, 0.3332, 0.5472], ["Ca", 0.887, 0.256, 0.507], ["Ca", 0.405, 0.0709, 0.7881], ["O", 0.1146, 0.9238, 0.9859], ["Ta", 0.8478, 0.8178, 0.2549], ["O", 0.2356, 0.5245, 0.4533], ["N", 0.7736, 0.4575, 0.8199], ["Ta", 0.6878, 0.3784, 0.6991], ["O", 0.4407, 0.9041, 0.4873], ["O", 0.5433, 0.3554, 0.7745], ["O", 0.2151, 0.7254, 0.069], ["N", 0.6312, 0.4601, 0.2333], ["Ta", 0.2317, 0.2851, 0.8916], ["Ta", 0.7302, 0.1023, 0.2412], ["O", 0.6679, 0.5029, 0.6116], ["O", 0.3254, 0.1982, 0.2382], ["N", 0.63, 0.7107, 0.8275], ["O", 0.9844, 0.5068, 0.7055], ["O", 0.6798, 0.842, 0.5382], ["Ta", 0.1771, 0.1758, 0.1891], ["O", 0.4679, 0.4739, 0.4115], ["O", 0.9738, 0.4713, 0.9609], ["O", 0.359, 0.7101, 0.8406], ["Ta", 0.9633, 0.9721, 0.0387], ["Ta", 0.3493, 0.7553, 0.1522], ["N", 0.4819, 0.6824, 0.0834], ["N", 0.0204, 0.0735, 0.1523], ["O", 0.0947, 0.3315, 0.8143], ["O", 0.7998, 0.0366, 0.0642], ["O", 0.684, 0.2667, 0.5735], ["O", 0.2483, 0.1764, 0.768], ["Ta", 0.0165, 0.6689, 0.7447], ["O", 0.8829, 0.6715, 0.8521], ["Ca", 0.8814, 0.898, 0.5289], ["Ca", 0.0258, 0.6542, 0.0479], ["O", 0.3955, 0.2141, 0.9226], ["Ta", 0.9311, 0.5586, 0.329], ["N", 0.172, 0.2379, 0.0323], ["Ta", 0.9331, 0.3924, 0.8343], ["O", 0.8226, 0.0344, 0.6504], ["N", 0.8868, 0.2435, 0.9193], ["O", 0.7236, 0.6083, 0.0516], ["Ta", 0.5774, 0.8559, 0.4231], ["O", 0.328, 0.6702, 0.2888], ["O", 0.4892, 0.8949, 0.7826], ["Ta", 0.486, 0.3496, 0.9364], ["O", 0.3881, 0.6489, 0.5808], ["O", 0.5303, 0.7009, 0.4008], ["O", 0.0362, 0.6229, 0.2323], ["N", 0.788, 0.2411, 0.1516], ["O", 0.9693, 0.0862, 0.4437], ["O", 0.0081, 0.5529, 0.4709], ["N", 0.5924, 0.0761, 0.1658], ["Ca", 0.6662, 0.9404, 0.7255], ["O", 0.2382, 0.144, 0.5308], ["O", 0.9361, 0.0101, 0.8764], ["Ta", 0.8873, 0.1203, 0.7662], ["O", 0.6167, 0.2672, 0.9823], ["O", 0.7223, 0.1019, 0.8425], ["N", 0.816, 0.6728, 0.341], ["Ta", 0.5729, 0.5433, 0.0953], ["O", 0.9864, 0.8492, 0.353], ["O", 0.0289, 0.1429, 0.6852], ["Ta", 0.1645, 0.2298, 0.6334], ["O", 0.4603, 0.4129, 0.09]]}, "run_times": ["r²SCAN and HSE06 on the channel's crystal in our DFT code (4 atoms): 11 s on 16 vCPUs (Intel Xeon).", "melt, quench and vibrations of the glass with PET-MAD, 6 runs (103 atoms): 727 to 2,045 s each on 4 vCPUs (AMD EPYC, Intel Xeon).", "r²SCAN relaxation of the glass in our DFT code, 6 runs (103 atoms): 327 to 917 s each on 16 vCPUs (Intel Xeon).", "levels of the glass in our DFT code, once with HSE06 and twice with dielectric-dependent PBE0, 6 runs (103 atoms): 311 to 1,018 s each on 16 vCPUs (Intel Xeon).", "melt and quench of the insulator on the channel with PET-MAD, 10 runs (282 atoms): 662 to 3,129 s each on 16 vCPUs (AMD EPYC, Intel Xeon).", "r²SCAN relaxation of the stack in our DFT code, 10 runs (372 atoms): 605 to 873 s each on 16 vCPUs (Intel Xeon)."]}